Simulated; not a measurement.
{"formula": "Li2MgMn3O8", "space_group": "P4_332", "property": "magnetic ground state among collinear orders", "method": {"name": "r²SCAN+U (U = 1.7 eV on Mn)", "program": "dft", "known_error": "On oxides and halides with a U in our tests, it told rightly whether a magnet has a net moment or is an antiferromagnet in 158 of 184, missed measured ordered moments by 0.3 μB on average, and gave an order to 10 of 11 that really have none. Its competing phases and elements may have used any of our builds. Put on one zero, their energies agreed within 0.13 meV per atom in nine of ten, but about one magnetic run in fifty ended in another state."}, "notes": ["The moments are spins alone, and a site's is that within a sphere whose radius is about 0.4 of its atom's shortest bond.", "In our tests on oxides, the gap in r²SCAN with a U missed measured ones by 0.5 eV on average, and was about as often too wide as too narrow."], "caution": "Some of these results are doubtful; see the notes after them.", "values": {"magnetic_order": "ferromagnetic", "kind_of_order_is_decided_in_this_method": true, "net_moment_μB_per_formula_unit": 9.0, "magnetisation_T": 0.77, "site_moments_μB": {"Mn": 2.63}, "list_of_orders": [{"order": "parallel spins", "energy_meV_per_magnetic_atom": 0}, {"order": "spins opposed in 1/6 of the Mn–Mn pairs at 2.86 Å, 1/3 at 4.98 Å and 1/3 at 6.45 Å", "energy_meV_per_magnetic_atom": 4.4}, {"order": "spins opposed in 1/4 of the Mn–Mn pairs at 2.86 Å, half at 4.98 Å and 1/4 at 6.45 Å", "energy_meV_per_magnetic_atom": 6.9}, {"order": "spins opposed in 1/4 of the Mn–Mn pairs at 2.86 Å, half at 4.98 Å and 3/4 at 6.45 Å", "energy_meV_per_magnetic_atom": 7.1}]}, "measured": ["The measured magnetic order is ferromagnetic, with cluster-glass dynamics, at 1.8 K, by magnetisation measurements, on a polycrystal (Kolay et al., arXiv:2406.17623, 2024).", "The measured net moment is about 9 μB per formula unit, at 1.8 K, by magnetisation measurements, on a polycrystal (Kolay et al., arXiv:2406.17623, 2024).", "A real order can be non-collinear, or repeat over a longer distance than any of the few arrangements that are calculated.", "A measured moment includes the orbital part, which a calculation without spin–orbit coupling leaves out.", "Measured: net moment 0.643 μB/atom (roughly, at 1.8 K, by magnetisation measurements, on a polycrystal).", "Measured: ordered moment 3 μB (cation-ordered cubic spinel, powder, for Mn, 1.8 K, SQUID magnetisation isotherm up to 7 T)."], "structure": {"cell": {"a": 8.181}, "sites": [["Li", "8c", 0.5032, 0.5032, 0.5032], ["Mg", "4a", 0.125, 0.125, 0.125], ["Mn", "12d", 0.125, 0.6198, 0.6302], ["O", "8c", 0.366, 0.366, 0.366], ["O", "24e", 0.0988, 0.8741, 0.1073]], "relaxed_in": "r²SCAN+U (U = 1.7 eV on Mn)", "starting_structure": "a calculated one from the Materials Project"}, "ground_state": {"method": "r²SCAN+U", "program": "dft", "energy_above_hull_meV_per_atom": 0}, "notes_on_the_results": {"notes": ["By their coarse meshes of k-points, the list's energies can be several meV off.", "This is the lowest state found from 34 collinear starts. The list's distances and energies, per Mn, are from rougher runs with fewer k-points, on the structure relaxed from parallel spins. With the full k-points, and relaxed only where that promised a gain, the best other state lies 4.4 meV per Mn higher. The list leaves out further states, from +8.6 up."]}}